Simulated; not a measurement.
{"formula": "SrMg2Bi2", "space_group": "P-3m1", "property": "point defect", "of": {"defect": "Te on Bi's site"}, "method": {"name": "HSE06 supercell at one k-point, with the atoms held where r²SCAN+rVV10 left them after a search in PBEsol, and corrected for its size", "program": "VASP 6.6.1, with our DFT code for the band gap and the permittivities, and pydefect 0.10.1 for the correction"}, "notes": ["Charges from +1 to −1 were calculated, in a supercell of 50 atoms whose images lie 11.5 Å apart. There, at one mean-value k-point, away from Γ, VASP relaxed ten defect structures with PBEsol, and then, with r²SCAN+rVV10, the best at each charge that the defect held. A relaxation stops, often at its first step in the second functional, once it is predicted to gain under 4 meV more in the first or 8 meV in the second, and that gain is counted. One that runs out of steps may have up to 50 meV left. The size correction (after Kumagai and Oba) uses a static permittivity of 15.0 to 16.3 by axis.", "Only the nearest neighbours are listed, so longer bonds may be left out.", "A shallow level's depth isn't the hybrid's own, since the model takes its mass and permittivity from the study in r²SCAN.", "The remaining notes are on the crystal's structure and ground state.", "The ground state's two gaps alone don't show whether spin–orbit coupling has inverted the bands.", "Without spin–orbit coupling, the gap in r²SCAN+rVV10 of a compound of Pb, Bi or Po can be far wider than the real one, as it is in PbTe and Bi₂Te₃.", "With spin–orbit coupling a gap in r²SCAN+rVV10 is usually too narrow, unless the bands are inverted, so it needn't be nearer the real one than the gap without."], "caution": "Some of these results are doubtful; see the notes after them.", "structure": {"cell": {"a": 4.798, "c": 7.936}, "sites": [["Sr", "1a", 0, 0, 0], ["Mg", "2d", "1/3", "2/3", 0.3742], ["Bi", "2d", "1/3", "2/3", 0.7467]], "relaxed_in": "r²SCAN+rVV10", "starting_structure": "a calculated one from the Materials Project"}, "values": {"host_band_gap_eV": 1.13, "stable_charges": [1, 0], "transition_levels": [{"charges": "+1/0", "above_valence_band_eV": 1.13, "below_conduction_band_eV": 0.0, "kind": "shallow donor"}]}, "ground_state": {"method": "r²SCAN+rVV10", "program": "our DFT code", "energy_above_hull_meV_per_atom": 0, "magnetic_order": "none"}, "notes_on_the_results": {"notes": ["VASP then ran HSE06 on two of the defect's structures and on the perfect cell, with the atoms held. Those are the states that were stable in r²SCAN or might become so, and the hybrid hasn't tested any other charge. The valence-band top is the perfect cell's highest level, moved by r²SCAN's step from its k-point to the true top, and the gap of 1.1 eV is HSE06's by our DFT code. These values leave out spin–orbit coupling, which narrows the ground state's gap by 0.57 eV.", "As the Fermi level rises through the gap, the defect's charge goes from +1 to 0. (+1/0) is shallow: no deeper state of its electron was found, and a hydrogen-like model with a calculated band mass of 0.089 free-electron masses binds it by under 0.01 eV. No negative state was found to be stable in the gap.", "Counting from the valence-band top, the study from r²SCAN+rVV10's energies, in the same gap, has (+1/0) shallow, under 0.01 eV from the conduction-band bottom by a hydrogen-like model.", "At a charge of +1, it has 4 Mg at 2.98 Å and 3 Sr at 3.51 Å, where Bi had 4 Mg at 2.94 Å and 3 Sr at 3.42 Å.", "In HSE06 some of the charge is in a band at a charge of 0, so that state is left out.", "At a charge of −1 the extra electrons spread widely from each of the search's usual starting structures that settled in PBEsol, whose conduction band lies too low. So four distorted starting structures were relaxed again at a k-point where that band lies 0.35 eV higher. None gave a settled structure with those electrons localised in the gap. A DX centre isn't ruled out.", "These further numbers aren't settled. A state at a charge of 0 isn't counted, since some of the charge is in a band. If it is counted, then by HSE06's own states, at +1 and 0, (+1/0) lies 0.05 eV inside the conduction band. The energy of so spread an electron depends on the cell. At its one k-point, the perfect crystal's lowest empty level lies 0.30 eV above the conduction-band bottom, and the electron gains up to 0.08 eV by exchange with itself."], "on_the_method": {"known_error": "Twenty donors' levels were 0.13 eV from measured ones on average, but the eight deeper than 0.1 eV were 0.3 off and the worst 1.2."}}, "run_times": {"this_property": ["Our DFT code, r²SCAN single point, 2 runs (5 atoms): 4 s (75 k-points) and 8 s (288 k-points) on 4 vCPUs (AMD EPYC).", "Our DFT code, r²SCAN single point with band energies, 2 runs (5 atoms, 75 k-points): 6 s (bands at 19 k-points) and 8 s (bands at 68 k-points) on 4 vCPUs (AMD EPYC).", "Our DFT code, HSE06 single point with band energies (5 atoms, 144 k-points, bands at 1 k-point): 36 s on 16 vCPUs (AMD EPYC).", "Our DFT code, r²SCAN single point with band energies (5 atoms, 144 k-points, bands at 4 k-points): 7 s on 4 vCPUs (AMD EPYC).", "Our DFT code, r²SCAN DFPT Γ-point phonons, permittivity and Born charges with their ground state (5 atoms, 196 k-points, 847-point k-mesh for the density and further k-points of its own for the field's response): 48 s on 16 vCPUs (AMD EPYC).", "pydefect, finite-size charge corrections, 10 runs: 2 s each on 4 vCPUs (AMD EPYC), summing to 20 s.", "Its runs, timed or not, include those on the perfect crystal, and the semilocal search for the defect's structures."]}}